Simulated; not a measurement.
{"formula": "K3B5O8(OH)2", "space_group": "Fdd2", "property": "relaxed structure and formation energy", "method": {"name": "r²SCAN", "program": "dft", "known_error": "On oxides and halides in our tests, it missed measured formation enthalpies by 0.07 eV per atom and volumes by 1% on average. Its competing phases and elements may have used any of our builds. Put on one zero, their energies agreed within 0.13 meV per atom in nine of ten, but about one magnetic run in fifty ended in another state."}, "notes": ["A learned potential took the relaxation's first steps, and DFT finished it. No distortion of lower symmetry was looked for, except any that an order of spins or orbitals brings, so the crystal may be unstable against one.", "The hull is built from a list of measured and predicted phases of these elements, in the same method. Most of those were relaxed by a learned potential and then loosely by DFT, which in a few left the potential's cell as it was.", "A label such as K1 counts that element's sites, in the structure's order.", "The formation energy is relative to bcc K, H₂ molecules, α-rhombohedral B and O₂ molecules.", "Our list of phases has no other structure of this formula, so none was compared.", "The gap in r²SCAN is typically 20 to 30% too narrow, by our tests."], "values": {"formation_energy_eV_per_atom": -2.328, "energy_above_hull_meV_per_atom": 3, "cohesive_energy_eV_per_atom": 5.66, "band_gap_eV": 5.54, "gap_is_direct": true, "least_direct_gap_eV": 5.54, "density_g_per_cm3": 2.18, "volume_Å3_per_atom": 12.69, "magnetic_order": "none", "dimensions_of_bonding": 3, "is_polar": true, "nearest_neighbours_Å": {"H–O": 1.07, "B–O": 1.33, "K–O": 2.65}, "neighbours": {"K1": "8 O at 2.72 to 3.20 Å [2 more O at 3.71 Å]", "K2": "7 O at 2.65 to 2.99 Å [1 more O at 3.30 Å]", "H": "2 O at 1.07 and 1.38 Å (178° apart)", "B1": "4 O (2 at 1.47 and 2 at 1.48 Å)", "B2 and B3": "3 O at 1.33 to 1.41 Å", "O1": "2 B at 1.38 and 1.41 Å (120° apart) and 1 K at 2.65 Å", "O2": "2 B at 1.36 and 1.48 Å (122° apart) and 2 K at 2.83 and 3.20 Å", "O3": "2 B at 1.38 and 1.47 Å (124° apart) and 2 K at 2.81 and 3.13 Å", "O4": "1 H at 1.07 Å, 1 B at 1.37 Å and 3 K (1 at 2.80, 1 at 2.87 and 1 at 2.99 Å)", "O5": "1 B at 1.33 Å, 1 H at 1.38 Å and 3 K (1 at 2.72, 1 at 2.74 and 1 at 2.83 Å)"}, "shortest_distances_of_other_pairs_Å": {"K–B": 3.13, "K–K": 3.74}, "lowest_mixture_of_other_formulas": [{"formula": "K2B4O7", "space_group": "P-1", "share_of_atoms": 0.65, "formation_energy_eV_per_atom": -2.569, "structure_is_from": "the Materials Project"}, {"formula": "K3B3O4(OH)4·2H2O", "space_group": "Cmc2_1", "share_of_atoms": 0.3, "formation_energy_eV_per_atom": -1.791}, {"formula": "KBO2", "space_group": "R-3c", "share_of_atoms": 0.05, "formation_energy_eV_per_atom": -2.467, "structure_is_from": "the Materials Project"}], "energy_above_that_mixture_meV_per_atom": 3}, "structure": {"cell": {"a": 13.794, "b": 19.326, "c": 7.618}, "sites": [["K", "8a", 0, 0, 0], ["K", "16b", 0.0138, 0.2185, 0.0233], ["H", "16b", 0.1055, 0.36, 0.3301], ["B", "8a", 0, 0, 0.4933], ["B", "16b", 0.0468, 0.3818, 0.0916], ["B", "16b", 0.0689, 0.1077, 0.3546], ["O", "16b", 0.0043, 0.1477, 0.4546], ["O", "16b", 0.0531, 0.4516, 0.1101], ["O", "16b", 0.0693, 0.0371, 0.3804], ["O", "16b", 0.0889, 0.3366, 0.2066], ["O", "16b", 0.123, 0.39, 0.4909]], "relaxed_in": "r²SCAN", "before_relaxation": {"source": "a calculated one from the Open Quantum Materials Database", "space_group": "Fdd2", "cell": {"a": 13.547, "b": 19.24, "c": 7.558}, "sites": [["K", "8a", 0, 0, 0], ["K", "16b", 0.015, 0.2197, 0.0257], ["H", "16b", 0.1055, 0.361, 0.349], ["B", "8a", 0, 0, 0.5005], ["B", "16b", 0.0475, 0.3804, 0.1], ["B", "16b", 0.0697, 0.1079, 0.3603], ["O", "16b", 0.0043, 0.1488, 0.4589], ["O", "16b", 0.0535, 0.4511, 0.1185], ["O", "16b", 0.0715, 0.0369, 0.3856], ["O", "16b", 0.0892, 0.3348, 0.2159], ["O", "16b", 0.1209, 0.3908, 0.4945]]}}, "notes_on_the_results": {"notes": ["Through its 4 O, B1 shares corners with 4 B (B–O–B 122 to 124°). Through their 3 O, B2 and B3 each share corners with 2 B (B–O–B 120 to 124°). That count leaves out K.", "The relaxed crystal is itself among the listed phases, one from OQMD.", "No moments survive from a start with parallel spins.", "The band gap is direct, at Γ."]}, "run_times": {"relaxation_and_ground_state": ["The learned potential PET-MAD, first guess at the structure, which DFT may not use (40 atoms): 15 s on 4 vCPUs (Intel Xeon).", "r²SCAN single point, 2 runs (40 atoms): 33 s (3×3×3 k-mesh, spin-polarised) and 70 s (5×5×5 k-mesh) on 4 vCPUs (Intel Xeon 6975P-C).", "r²SCAN relaxation (40 atoms, 3×3×3 k-mesh, 6 steps): 65 s on 4 vCPUs (Intel Xeon).", "r²SCAN single point with band energies, 2 runs (40 atoms, 3×3×3 k-mesh): 12 s (bands at 14 k-points) and 43 s (bands at 46 k-points) on 16 vCPUs (Intel Xeon).", "Together these used 27 vCPU-minutes."]}}